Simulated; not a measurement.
{"formula": "LaOs4Sb12", "space_group": "Im-3", "property": "relaxed structure and ground state", "method": {"name": "RPBE", "program": "dft", "in_general": "The crystal is relaxed with density functional theory in a plane-wave PAW code, using RPBE, a GGA functional, with spin. DFT starts from a learned potential's guess (PET-MAD or PET-OMat) where that lies near the starting structure, and from the starting structure too where the guess goes far. A few collinear magnetic orders are tried wherever a moment survives, and the relaxation keeps the starting symmetry unless such an order lowers it. All this is at 0 K, for perfectly ordered crystals, without zero-point energy, spin–orbit coupling, a Hubbard U or long-range dispersion forces."}, "structure": {"cell": {"a": 9.485}, "sites": [["La", "2a", 0, 0, 0], ["Os", "8c", 0.25, 0.25, 0.25], ["Sb", "24g", 0, 0.1573, 0.3393]], "relaxed_in": "RPBE", "starting_structure": "a calculated one from the Materials Project", "before_relaxation": {"space_group": "Im-3", "cell": {"a": 9.366}, "sites": [["La", "2a", 0, 0, 0], ["Os", "8c", 0.25, 0.25, 0.25], ["Sb", "24g", 0, 0.1574, 0.3404]]}}, "values": {"volume_Å3_per_atom": 25.09, "density_g_per_cm3": 9.19, "formation_energy_eV_per_atom": -0.164, "band_gap_eV": 0.0, "magnetic_order": "none"}, "notes_on_the_results": {"notes": ["Relaxed LaOs₄Sb₁₂: space group Im-3, 17 atoms in the primitive cell, 25.09 Å³ per atom, 9.19 g/cm³", "Neighbours: La has 12 Sb at 3.55 Å [distorted icosahedron]. Os has 6 Sb at 2.67 Å [octahedron, angles 85 to 95°]. Sb has 2 Os at 2.67 Å (125° apart), 2 Sb at 2.98 and 3.05 Å and 1 La at 3.55 Å.", "Formation energy: −0.164 eV per atom, from double hcp La (space group P6_3/mmc), hcp Os (space group P6_3/mmc) and rhombohedral Sb (space group R-3m).", "Magnetism: no moments survive from a start with parallel spins.", "Band gap (RPBE): none, so it is a metal. Its Fermi level lies about 0.4 eV below a gap of about 0.6 eV, with 1 hole between them for every 17 atoms. The density of states at the Fermi level, averaged over about 0.1 eV, is 0.64 per eV per atom."]}, "run_times": {"this_calculation": ["RPBE single point, 4 runs (17 atoms): from 6 s (5×5×5 k-mesh, light settings) to 13 s (6×6×6 k-mesh) on 4 vCPUs (AMD EPYC), summing to 39 s.", "RPBE relaxation (17 atoms, 5×5×5 k-mesh, 5 steps): 12 s on 16 vCPUs (AMD EPYC).", "RPBE single point with band energies (17 atoms, 5×5×5 k-mesh, bands at 35 k-points): 15 s on 4 vCPUs (AMD EPYC).", "Together these used 6.8 vCPU-minutes."]}}